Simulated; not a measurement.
{"formula": "YSbTe", "space_group": "I4/mmm", "property": "electric field gradients and quadrupole couplings", "method": {"name": "r²SCAN+rVV10", "program": "dft", "known_error": "In our tests on 74 crystals, 83 quadrupole couplings of various elements lay typically 10% from the measured ones, and within 25% four times in five, though small ones can be far off."}, "notes": ["The gradients are for atoms at rest. Vzz is the tensor's principal value of largest size. A coupling is the size of eQVzz/h, for the isotope's tabulated quadrupole moment Q (Stone, IAEA, INDC(NDS)-0833, 2021).", "Spin–orbit coupling is left out, which can move the gradients at and beside Sb and Te. In our tests it moved some heavy elements' by next to nothing, and Bi's in Bi₂Se₃ by over half."], "caution": "Some of these results are doubtful; see the notes after them.", "structure": {"cell": {"a": 4.248, "c": 18.658}, "sites": [["Y", "4e", 0, 0, 0.1393], ["Sb", "4c", 0, 0.5, 0], ["Te", "4e", 0, 0, 0.3113]], "relaxed_in": "r²SCAN+rVV10", "starting_structure": "a calculated one from the Alexandria database"}, "values": {"sites": {"Y": {"Vzz_1e21_V_per_m2": 0.8, "asymmetry": 0.0}, "Sb": {"Vzz_1e21_V_per_m2": -41.2, "asymmetry": 0.15, "Vzz_axis": "along c", "isotope": "121Sb", "quadrupole_coupling_size_MHz": 540, "highest_NQR_line_MHz": 161}, "Te": {"Vzz_1e21_V_per_m2": -4.87, "asymmetry": 0.0}}}, "ground_state": {"method": "r²SCAN+rVV10", "program": "dft", "energy_above_hull_meV_per_atom": 24, "magnetic_order": "none"}, "notes_on_the_results": {"notes": ["By Löwdin's projections, Sb's p orbital along the axis of Vzz holds 1.45 electrons, and the two across it 1.00 each on average. These counts move charge from anions to cations, so they compare only between sites with like neighbours, and to about 0.03 electron. In our tests such counts followed large changes of a gradient, but not always those of about 10%.", "At Y and Te, a coarser mesh of k-points may change the gradient by up to a quarter, or by 0.04 × 10²¹ V/m² where it is small.", "The remaining notes are on the crystal's structure and ground state.", "The crystal lies 24 meV per atom above another structure of this formula, one built by analogy with a form of LaSbTe, in space group Pnma."]}, "run_times": {"this_property": ["r²SCAN+rVV10 single point with electric field gradients (6 atoms, 2,352 k-points): 11 s on 16 vCPUs (AMD EPYC).", "r²SCAN+rVV10 single point with electric field gradients (6 atoms, 1,125 k-points): 18 s on 4 vCPUs (Intel Xeon).", "r²SCAN+rVV10 single point (6 atoms, 512 k-points): 18 s on 4 vCPUs (Intel Xeon).", "Together these used 5.3 vCPU-minutes."]}}